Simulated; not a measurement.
{"formula": "BaO", "space_group": "P6_3/mmc", "property": "infrared spectrum", "method": {"name": "r²SCAN+rVV10, from the harmonic vibrations at Γ and the Born charges, with the response to a field in r²SCAN", "program": "dft", "known_error": "In our tests of r²SCAN on 200 measured infrared and Raman lines of 41 crystals, half of the frequencies were within 1.6% and nine in ten within 7%, soft ones worst, but no intensity was compared with a measurement."}, "notes": ["Only a few kinds of bond are examined in naming a mode's motion, so it may also stretch others.", "The lines are at their harmonic, transverse frequencies. Stability away from Γ wasn't calculated. Intensities are areas, averaged over directions and for a mole of the formula as it's written. A relative one has the largest as 100, and is null where symmetry forbids the line. Brackets give the direction of the field that is absorbed. Only the main shares of the kinetic energy are given.", "The remaining notes are on the crystal's structure and ground state.", "A crystal with this formula and space group has been made, but this one began from another, predicted structure, and needn't have the same arrangement of atoms.", "The gap in r²SCAN+rVV10 is typically 20 to 30% too narrow, by our tests."], "structure": {"cell": {"a": 4.519, "c": 5.553}, "sites": [["Ba", "2c", "1/3", "2/3", 0.25], ["O", "2d", "1/3", "2/3", 0.75]], "relaxed_in": "r²SCAN+rVV10", "starting_structure": "a calculated one from the Alexandria database"}, "values": {"infrared_active_lines": 2, "strongest_line_cm-1": 259, "its_intensity_km_per_mol": 799, "total_intensity_km_per_mol": 1256, "highest_polar_longitudinal_frequency_cm-1": 431, "lines": [{"frequency_cm-1": 76, "symmetry": "E2g", "relative_intensity": null, "raman_active": true, "kinetic_energy": "Ba 90%"}, {"frequency_cm-1": 123, "symmetry": "A2u (∥ c)", "relative_intensity": 57, "raman_active": false, "kinetic_energy": "O 90%", "motion": "stretches Ba–O"}, {"frequency_cm-1": 134, "symmetry": "B1g", "relative_intensity": null, "raman_active": false, "kinetic_energy": "Ba 98%"}, {"frequency_cm-1": 165, "symmetry": "B1g", "relative_intensity": null, "raman_active": false, "kinetic_energy": "O 98%", "motion": "stretches Ba–O"}, {"frequency_cm-1": 248, "symmetry": "E2g", "relative_intensity": null, "raman_active": true, "kinetic_energy": "O 90%", "motion": "stretches Ba–O"}, {"frequency_cm-1": 259, "symmetry": "E1u (⊥ c)", "relative_intensity": 100, "raman_active": false, "kinetic_energy": "O 90%", "motion": "stretches Ba–O"}]}, "measured": ["Measured on BaO (cubic, Fm-3m): zone-centre LO phonon 425 cm⁻¹.", "Measured on BaO (rock salt, Fm-3m): zone-centre LO phonon 13.02 THz (300 K, inelastic neutron scattering).", "Measured on BaO (Fm-3m): zone-centre LO phonon 440 cm⁻¹."], "ground_state": {"method": "r²SCAN+rVV10", "program": "dft", "energy_above_hull_meV_per_atom": 69, "magnetic_order": "none"}, "notes_on_the_results": {"notes": ["By symmetry, the optical modes are 2E2g, seen in Raman spectra alone; A2u + E1u, seen in infrared spectra alone; and 2B1g, seen in neither.", "The Born charges, as means over directions and each element's atoms, are 2.48 for Ba and −2.48 for O.", "The remaining notes are on the crystal's structure and ground state.", "The crystal lies 69 meV per atom above another structure of this formula, a measured one (COD 9008599) in space group Fm-3m."]}, "run_times": {"this_property": ["r²SCAN+rVV10 finite-difference Γ-point phonons with their ground state (4 atoms, 180 k-points): 26 s on 4 vCPUs (Intel Xeon).", "r²SCAN DFPT permittivity and Born charges with their ground state (4 atoms, 180 k-points, further k-points of its own for the field's response): 14 s on 4 vCPUs (Intel Xeon).", "Together these used 2.7 vCPU-minutes."]}}